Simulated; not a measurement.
{"formula": "Hf8Pd3Cu", "space_group": "P4/mmm", "property": "optical response and colour of a metal", "method": {"name": "r²SCAN", "program": "dft", "known_error": "In our tests on 21 metals, its reflectance near 633 nm missed the measured one by 4 percentage points in the median, but by 19 to 28 in copper, TiN and AuAl₂, and in an earlier test by 38 in VN."}, "notes": ["The spectrum is that of independent particles, without local fields or spin–orbit coupling. The free electrons' damping isn't calculated, but taken as 0.1 eV. The transitions between bands are smeared by 0.1 eV, and their lifetimes, which would smooth peaks and dips, are left out.", "A reflectance is a flat surface's at normal incidence, and the colour is that of its mirror reflection in daylight. They and ε are means over polarisations. The film is free-standing and has that mean ε, and the sunlight is AM1.5G. The sphere is far smaller than the wavelength, and a value for a range is a mean over photon energy. The dip is the lowest clear local minimum from 390 to 750 nm, and its place is only rough.", "The lowest plasmon is taken as the first energy at which ε₁ rises through zero with an ε₂ under 2, or under 5 if that zero is sharp. The strongest peak of energy loss can lie far higher. Over 8 eV ε₁ often grazes zero, so the plasmon can be many eV wide, and another zero could have counted. Its energy hasn't been tested against measurement."], "structure": {"cell": {"a": 3.238, "c": 21.878}, "sites": [["Hf", "2g", 0, 0, 0.1716], ["Hf", "2g", 0, 0, 0.3302], ["Hf", "2h", 0.5, 0.5, 0.0794], ["Hf", "2h", 0.5, 0.5, 0.4227], ["Pd", "1a", 0, 0, 0], ["Pd", "2h", 0.5, 0.5, 0.2511], ["Cu", "1b", 0, 0, 0.5]], "relaxed_in": "r²SCAN", "starting_structure": "a guess, made by putting other elements into another crystal's structure, and relaxing or resizing it with learned potentials"}, "values": {"unscreened_plasma_energy_of_free_electrons_eV": 3.77, "least_unscreened_plasma_energy_over_polarisations_eV": 2.6, "polarisation_of_plasmon_and_onset": "across c", "lowest_plasmon_eV": 13.37, "interband_onset_eV": null, "reflectance_percent": {"450 nm": 54, "550 nm": 53, "633 nm": 59, "650 nm": 58}, "permittivity_at_633_nm": {"ε1": -0.25, "ε2": 28}, "dip_in_reflectance": {"wavelength_nm": 420, "reflectance_percent": 52}, "interband_ε2": {"0.5 eV": 47, "0.75 eV": 38, "1 eV": 29, "1.25 eV": 29, "1.5 eV": 24, "2 eV": 26, "3 eV": 16, "5 eV": 9.9}, "plasmonic_quality_−ε1/ε2_at_633_nm": 0.01, "colour_CIELAB": {"L*": 79, "a*": 3, "b*": 1, "C*": 3}, "sunlight_absorbed_by_an_opaque_piece_percent": 42, "daylight_through_a_10_nm_film_percent": 20, "width_of_hyperbolic_range_eV": 0.0, "absorption_of_a_small_sphere_in_water_um2_per_um3": {"400 to 700 nm": 13, "700 to 1350 nm": 5.0}, "mean_interband_ε2_from_800_to_2500_nm": 32}, "ground_state": {"method": "r²SCAN", "program": "dft", "energy_above_hull_meV_per_atom": 4, "magnetic_order": "none"}, "notes_on_the_results": {"notes": ["The free electrons' plasma energy is 3.77 eV (4.2 across c and 2.6 along c). The plasmon is given for light polarised across c, where the crystal conducts best. That polarisation's ε₁ first rises through zero at 0.85 eV, but with an ε₂ of 28 that is too damped to count as a plasmon. The lowest zero that is sharp, or has little loss, is the plasmon at 13.37 eV.", "Up to 8 eV, the mean ε₂ of the transitions between bands has a local peak of 11 at 5.2 eV. For light polarised across c, the ε₂ of the transitions between bands is already over 1 at 0.3 eV, the lowest energy that is looked at, so no onset is given. A clear window, in which it stays under 1 just above the plasmon, is looked for only where the plasmon lies under 5 eV.", "At 633 nm, by axis, ε is 2.2 + 29i across c and −5.2 + 25i along c. Depending on the polarisation, it reflects 59% across c and 61% along c, a contrast of 3 points by the unrounded values.", "Between 0.5 and 5 eV, a small sphere of it in water absorbs with its most prominent peak at 4.04 eV, where its cross-section for each volume is 56 μm² per μm³ and ε is −1.6 + 7.2i for the polarisation that absorbs most. The sphere's plasmon needs ε₁ near −3.5 and a small ε₂.", "From 0.86 eV to 1.61 eV, ε₁ is negative for one polarisation and positive for another, and that is the widest of several such stretches. But to count as hyperbolic it has to be larger in size than ε₂ in both, and no such range is 0.05 eV wide. Within that stretch it comes nearest at 1.04 eV, where ε is 7.9 + 30i across c and −10 + 31i along c."]}, "run_times": {"this_property": ["r²SCAN single point with independent-particle optics (12 atoms, 256 k-points, 64-point k-mesh for the optics, 266 bands, k·p interpolation between the k-points): 4.8 min on 4 vCPUs (Intel Xeon)."]}}